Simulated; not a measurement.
{"formula": "RbFeF4", "space_group": "P4/mbm", "property": "lattice thermal conductivity", "of": {"temperature_K": 300}, "method": {"name": "harmonic phonons by finite displacements in r²SCAN+U", "program": "Our DFT code for the forces and phonopy 4.13 for the interpolation, with our own scripts for the force constants and sums", "known_error": "In our tests of r²SCAN, 11 of 136 crystals with a measured structure had an imaginary mode, and in 7 crystals whose lowest mode was at 20i to 73i cm⁻¹, VASP's lay within 9 cm⁻¹ of it."}, "notes": ["The remaining notes are on the crystal's structure and ground state.", "A real form can lie above another if it is made at high pressure or temperature. DFT can also misrank two forms, as r²SCAN puts rutile above anatase, and hcp Co above bcc.", "In our tests on five chlorides and bromides, the gap in r²SCAN with a U was up to 1.5 eV too narrow. We have tested no fluoride, whose gap may be several eV too narrow.", "r²SCAN+U can choose the wrong magnetic order, or give one to a crystal that really has none."], "caution": "Some of these results are doubtful; see the notes after them.", "structure": {"cell": {"a": 5.363, "c": 6.443}, "sites": [["Rb", "2c", 0, 0.5, 0.5], ["Fe", "2a", 0, 0, 0], ["F", "4e", 0, 0, 0.2934], ["F", "4g", 0.1868, 0.6868, 0]], "relaxed_in": "r²SCAN+U (U = 2.5 eV on Fe)", "starting_structure": "a calculated one from the Materials Project"}, "values": {"conductivity_W_per_m_K": null}, "ground_state": {"method": "r²SCAN+U", "program": "our DFT code", "energy_above_hull_meV_per_atom": 7, "magnetic_order": "antiferromagnetic"}, "notes_on_the_results": {"notes": ["No conductivity was calculated, since the Boltzmann equation needs every phonon to be real.", "There are imaginary modes at 4 of the 6 wavevectors that were calculated. The lowest calculated mode is 50i cm⁻¹ at M. It has 78% of its kinetic energy on F and 22% on Rb. F moves furthest. So the crystal would distort at 0 K, unless zero-point motion prevents it. Heat can make such a structure stable, which harmonic phonons can't show.", "The remaining notes are on the crystal's structure and ground state.", "The crystal lies 7 meV per atom above another structure of this formula, a measured one (COD 1000439) in space group Pbcm."]}, "run_times": {"this_property": ["Our DFT code, r²SCAN+U single point (24 atoms, 32 k-points, spin-polarised): 28 s on 4 vCPUs (AMD EPYC).", "Our DFT code, r²SCAN+U single point, 30 runs (spin-polarised): from 11 s (24 atoms, 32 k-points) to 32 s (48 atoms, 16 k-points) on 16 vCPUs (AMD EPYC), summing to 11 min.", "Our DFT code, PBEsol+U single point, 2 runs (24 atoms, spin-polarised): 12 s (32 k-points) and 21 s (100 k-points) on 4 vCPUs (AMD EPYC).", "Our DFT code, PBEsol+U relaxation (24 atoms, 32 k-points, spin-polarised, 5 steps): 6 s on 16 vCPUs (AMD EPYC).", "Our DFT code, PBEsol+U single point with band energies (24 atoms, 100 k-points, bands at 28 k-points, spin-polarised): 12 s on 16 vCPUs (AMD EPYC).", "Our DFT code, PBEsol+U single point with band energies (24 atoms, 100 k-points, bands at 4 k-points, spin-polarised): 21 s on 4 vCPUs (AMD EPYC).", "Our DFT code, PBEsol+U DFPT permittivity and Born charges with their ground state (24 atoms, 75 k-points, 144-point k-mesh for the field's response in a reduced basis, spin-polarised): 3.2 min on 16 vCPUs (AMD EPYC).", "phonopy, phonon spectrum and thermal properties from given force constants (12 atoms): 2 s on 4 vCPUs (AMD EPYC).", "phonopy, phonon density of states from given force constants (12 atoms): 2 s on 4 vCPUs (AMD EPYC).", "Together these used 3.9 vCPU-hours."]}}